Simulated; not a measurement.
{"material": "amorphous Ga₀.₈Mg₀.₂O₁.₄ on GaN", "family": "amorphous insulators on GaN and silicon carbide", "design": {"channel": "GaN", "host": "Ga", "guest": "Mg", "share": 0.2, "nitrogen": 0}, "what": "one periodic stack of amorphous Ga₀.₈Mg₀.₂O₁.₄ and GaN(0001), with two interfaces", "formula": "Ga164Mg11H18N120O86", "method": "Quenched from the melt with the learned potential PET-MAD, and partly relaxed in r²SCAN with the channel's inner planes held. The barriers use this stack's line-up, HSE06 edges for the channel, and dielectric-dependent PBE0 edges for the vibrating glass. The channel is two mirrored halves, whose backs are capped with hydrogen and face each other across a gap.", "check_against_measurements": {"summary": "Barriers for holes were compared with 18 photoemission values from three groups, mostly of simple oxides on GaN. A change of insulator within one group's values was 0.63 eV off, against 1.03 eV for predicting no change, but among the metal oxides alone it was hardly better than predicting no change. Barriers for electrons failed the same check (1.6 eV off, no better than no change), and oxynitrides, the interface's own dipole and the other properties are unchecked.", "properties": {"barrier for holes": {"bar": "missed, with an error in a change of 0.63 eV, where 0.5 was allowed and predicting no change gives 1.03", "least_change_taken_as_resolved": "0.65 eV"}}, "failed": {"barrier for electrons": "an error in a change of 1.63 eV, against a bar of 0.50 and 1.60 for predicting no change"}}, "known_limit": "Against 12 measured cases on GaN and SiC, ten of this method's conduction edges were within about 0.8 eV, as often high as low. MgO's was about 3 eV too low, and that of an oxide of Al and Ti 1.5 eV too high. So a change in the barrier for electrons between insulators was no better than predicting none.", "caveats": ["By our own rule, a cell is partly crystallised if its cations' strongest Bragg peak is over half a perfect crystal's. Glassy ones have 0.15 to 0.4 of it, and some lie between.", "The hybrid's gaps of these glasses can miss those of real films by about 2 eV either way. Silica's is 9.9 eV against a measured 8.9 (Afanas'ev and Stesmans, 2000), and MgO's barriers on GaN are 2.3 eV for holes and 0.1 for electrons, against a measured 1.2 and 2.8 (Supardan and colleagues, 2019)."], "against_photoemission": "This very pair wasn't compared. In the check's Ga₂O₃ on GaN, the insulator's conduction edge over the channel's valence edge is 0.38 eV below one group's measured value, and the barrier for holes is within 0.1 eV of one group's measured value. This design may miss by another amount.", "quench_ps": 14.1, "partly_crystallised": false, "strongest_bragg_peak_of_the_cations": 0.206, "barriers_ev": {"electrons": -0.209, "holes": 1.958}, "r2scan_gap_at_one_k_point_ev": 1.535, "largest_force_left_ev_angstrom": 0.11, "structure_from_learned_potential": {"lattice_angstrom": [[9.567, 5.524, 0.0], [-9.567, 5.524, 0.0], [0.0, 0.0, 46.037]], "sites_fractional": [["Ga", 0.9946, 0.4951, 0.6096], ["Ga", 0.17, 0.8345, 0.6099], ["Ga", 0.9943, 0.992, 0.6079], ["Ga", 0.1651, 0.3363, 0.6069], ["Ga", 0.3345, 0.6692, 0.6105], ["Ga", 0.3289, 0.1719, 0.6105], ["Ga", 0.4967, 0.5015, 0.6082], ["Ga", 0.6653, 0.8336, 0.6084], ["Ga", 0.5026, 0.0031, 0.6099], ["Ga", 0.6592, 0.3292, 0.6086], ["Ga", 0.831, 0.6605, 0.6094], ["Ga", 0.8343, 0.1653, 0.6097], ["N", 0.1654, 0.6652, 0.5969], ["N", 0.3352, 0.0054, 0.5965], ["N", 0.1597, 0.1639, 0.5951], ["N", 0.3341, 0.5052, 0.5946], ["N", 0.5003, 0.8363, 0.5952], ["N", 0.4938, 0.3339, 0.5949], ["N", 0.6668, 0.6669, 0.5956], ["N", 0.8317, 0.9982, 0.5951], ["N", 0.6681, 0.1669, 0.5958], ["N", 0.8276, 0.495, 0.5952], ["N", 0.9999, 0.826, 0.5951], ["N", 0.996, 0.3312, 0.5944], ["Ga", 0.1667, 0.6664, 0.5538], ["Ga", 0.3338, 0.0012, 0.5537], ["Ga", 0.1661, 0.1662, 0.5529], ["Ga", 0.3339, 0.5015, 0.5526], ["Ga", 0.4999, 0.8337, 0.5531], ["Ga", 0.4988, 0.3332, 0.5528], ["Ga", 0.667, 0.6667, 0.5531], ["Ga", 0.8332, 0.0001, 0.5528], ["Ga", 0.667, 0.1666, 0.5533], ["Ga", 0.8327, 0.4994, 0.5531], ["Ga", 0.0002, 0.8318, 0.5529], ["Ga", 0.999, 0.3329, 0.5527], ["N", 0.0, 0.5, 0.5391], ["N", 0.1667, 0.8333, 0.5391], ["N", 0.0, 0.0, 0.5391], ["N", 0.1667, 0.3333, 0.5391], ["N", 0.3333, 0.6667, 0.5391], ["N", 0.3333, 0.1667, 0.5391], ["N", 0.5, 0.5, 0.5391], ["N", 0.6667, 0.8333, 0.5391], ["N", 0.5, 0.0, 0.5391], ["N", 0.6667, 0.3333, 0.5391], ["N", 0.8333, 0.6667, 0.5391], ["N", 0.8333, 0.1667, 0.5391], ["Ga", 0.0, 0.5, 0.4966], ["Ga", 0.1667, 0.8333, 0.4966], ["Ga", 0.0, 0.0, 0.4966], ["Ga", 0.1667, 0.3333, 0.4966], ["Ga", 0.3333, 0.6667, 0.4966], ["Ga", 0.3333, 0.1667, 0.4966], ["Ga", 0.5, 0.5, 0.4966], ["Ga", 0.6667, 0.8333, 0.4966], ["Ga", 0.5, 0.0, 0.4966], ["Ga", 0.6667, 0.3333, 0.4966], ["Ga", 0.8333, 0.6667, 0.4966], ["Ga", 0.8333, 0.1667, 0.4966], ["N", 0.1667, 0.6667, 0.4827], ["N", 0.3333, 1.0, 0.4827], ["N", 0.1667, 0.1667, 0.4827], ["N", 0.3333, 0.5, 0.4827], ["N", 0.5, 0.8333, 0.4827], ["N", 0.5, 0.3333, 0.4827], ["N", 0.6667, 0.6667, 0.4827], ["N", 0.8333, 1.0, 0.4827], ["N", 0.6667, 0.1667, 0.4827], ["N", 0.8333, 0.5, 0.4827], ["N", 0.0, 0.8333, 0.4827], ["N", 1.0, 0.3333, 0.4827], ["Ga", 0.1667, 0.6667, 0.4402], ["Ga", 0.3333, 1.0, 0.4402], ["Ga", 0.1667, 0.1667, 0.4402], ["Ga", 0.3333, 0.5, 0.4402], ["Ga", 0.5, 0.8333, 0.4402], ["Ga", 0.5, 0.3333, 0.4402], ["Ga", 0.6667, 0.6667, 0.4402], ["Ga", 0.8333, 1.0, 0.4402], ["Ga", 0.6667, 0.1667, 0.4402], ["Ga", 0.8333, 0.5, 0.4402], ["Ga", 0.0, 0.8333, 0.4402], ["Ga", 1.0, 0.3333, 0.4402], ["N", 0.0, 0.5, 0.4263], ["N", 0.1667, 0.8333, 0.4263], ["N", 0.0, 0.0, 0.4263], ["N", 0.1667, 0.3333, 0.4263], ["N", 0.3333, 0.6667, 0.4263], ["N", 0.3333, 0.1667, 0.4263], ["N", 0.5, 0.5, 0.4263], ["N", 0.6667, 0.8333, 0.4263], ["N", 0.5, 0.0, 0.4263], ["N", 0.6667, 0.3333, 0.4263], ["N", 0.8333, 0.6667, 0.4263], ["N", 0.8333, 0.1667, 0.4263], ["Ga", 0.0, 0.5, 0.3838], ["Ga", 0.1667, 0.8333, 0.3838], ["Ga", 0.0, 0.0, 0.3838], ["Ga", 0.1667, 0.3333, 0.3838], ["Ga", 0.3333, 0.6667, 0.3838], ["Ga", 0.3333, 0.1667, 0.3838], ["Ga", 0.5, 0.5, 0.3838], ["Ga", 0.6667, 0.8333, 0.3838], ["Ga", 0.5, 0.0, 0.3838], ["Ga", 0.6667, 0.3333, 0.3838], ["Ga", 0.8333, 0.6667, 0.3838], ["Ga", 0.8333, 0.1667, 0.3838], ["N", 0.1667, 0.6667, 0.3699], ["N", 0.3333, 1.0, 0.3699], ["N", 0.1667, 0.1667, 0.3699], ["N", 0.3333, 0.5, 0.3699], ["N", 0.5, 0.8333, 0.3699], ["N", 0.5, 0.3333, 0.3699], ["N", 0.6667, 0.6667, 0.3699], ["N", 0.8333, 1.0, 0.3699], ["N", 0.6667, 0.1667, 0.3699], ["N", 0.8333, 0.5, 0.3699], ["N", 0.0, 0.8333, 0.3699], ["N", 1.0, 0.3333, 0.3699], ["H", 0.3333, 1.0, 0.3477], ["H", 0.1667, 0.1667, 0.3477], ["H", 0.3333, 0.5, 0.3477], ["H", 0.5, 0.8333, 0.3477], ["H", 0.6667, 0.6667, 0.3477], ["H", 0.6667, 0.1667, 0.3477], ["H", 0.8333, 0.5, 0.3477], ["H", 0.0, 0.8333, 0.3477], ["H", 1.0, 0.3333, 0.3477], ["Ga", 0.0043, 0.4992, 0.9986], ["Ga", 0.1652, 0.8302, 0.0002], ["Ga", 0.0009, 0.9943, 0.9987], ["Ga", 0.17, 0.3304, 0.9988], ["Ga", 0.3387, 0.6656, 0.0021], ["Ga", 0.3373, 0.1609, 0.9978], ["Ga", 0.4994, 0.4989, 0.0004], ["Ga", 0.6705, 0.8297, 0.0003], ["Ga", 0.502, 0.9997, 0.9989], ["Ga", 0.6683, 0.3327, 0.9996], ["Ga", 0.8334, 0.6634, 0.0001], ["Ga", 0.8345, 0.1642, 0.9983], ["N", 0.1693, 0.6647, 0.0143], ["N", 0.3353, 0.998, 0.0134], ["N", 0.1701, 0.1624, 0.012], ["N", 0.3334, 0.4952, 0.0147], ["N", 0.5056, 0.8355, 0.0139], ["N", 0.499, 0.33, 0.0129], ["N", 0.6659, 0.6624, 0.0147], ["N", 0.8372, 0.9996, 0.0136], ["N", 0.6675, 0.1663, 0.0137], ["N", 0.8364, 0.4984, 0.0137], ["N", 0.9984, 0.8289, 0.0145], ["N", 0.0035, 0.3305, 0.0128], ["Ga", 0.1663, 0.6661, 0.0562], ["Ga", 0.3339, 0.0, 0.0559], ["Ga", 0.1672, 0.1659, 0.0553], ["Ga", 0.3331, 0.4989, 0.0566], ["Ga", 0.5013, 0.8344, 0.0562], ["Ga", 0.4998, 0.3325, 0.0557], ["Ga", 0.6667, 0.6663, 0.0565], ["Ga", 0.8343, 0.0006, 0.0558], ["Ga", 0.667, 0.1666, 0.0558], ["Ga", 0.8341, 0.5, 0.0559], ["Ga", 0.9996, 0.8328, 0.0563], ["Ga", 0.0004, 0.333, 0.0554], ["N", 0.0, 0.5, 0.0703], ["N", 0.1667, 0.8333, 0.0703], ["N", 0.0, 0.0, 0.0703], ["N", 0.1667, 0.3333, 0.0703], ["N", 0.3333, 0.6667, 0.0703], ["N", 0.3333, 0.1667, 0.0703], ["N", 0.5, 0.5, 0.0703], ["N", 0.6667, 0.8333, 0.0703], ["N", 0.5, 0.0, 0.0703], ["N", 0.6667, 0.3333, 0.0703], ["N", 0.8333, 0.6667, 0.0703], ["N", 0.8333, 0.1667, 0.0703], ["Ga", 0.0, 0.5, 0.1128], ["Ga", 0.1667, 0.8333, 0.1128], ["Ga", 0.0, 0.0, 0.1128], ["Ga", 0.1667, 0.3333, 0.1128], ["Ga", 0.3333, 0.6667, 0.1128], ["Ga", 0.3333, 0.1667, 0.1128], ["Ga", 0.5, 0.5, 0.1128], ["Ga", 0.6667, 0.8333, 0.1128], ["Ga", 0.5, 0.0, 0.1128], ["Ga", 0.6667, 0.3333, 0.1128], ["Ga", 0.8333, 0.6667, 0.1128], ["Ga", 0.8333, 0.1667, 0.1128], ["N", 0.1667, 0.6667, 0.1267], ["N", 0.3333, 1.0, 0.1267], ["N", 0.1667, 0.1667, 0.1267], ["N", 0.3333, 0.5, 0.1267], ["N", 0.5, 0.8333, 0.1267], ["N", 0.5, 0.3333, 0.1267], ["N", 0.6667, 0.6667, 0.1267], ["N", 0.8333, 1.0, 0.1267], ["N", 0.6667, 0.1667, 0.1267], ["N", 0.8333, 0.5, 0.1267], ["N", 0.0, 0.8333, 0.1267], ["N", 1.0, 0.3333, 0.1267], ["Ga", 0.1667, 0.6667, 0.1692], ["Ga", 0.3333, 1.0, 0.1692], ["Ga", 0.1667, 0.1667, 0.1692], ["Ga", 0.3333, 0.5, 0.1692], ["Ga", 0.5, 0.8333, 0.1692], ["Ga", 0.5, 0.3333, 0.1692], ["Ga", 0.6667, 0.6667, 0.1692], ["Ga", 0.8333, 1.0, 0.1692], ["Ga", 0.6667, 0.1667, 0.1692], ["Ga", 0.8333, 0.5, 0.1692], ["Ga", 0.0, 0.8333, 0.1692], ["Ga", 1.0, 0.3333, 0.1692], ["N", 0.0, 0.5, 0.1831], ["N", 0.1667, 0.8333, 0.1831], ["N", 0.0, 0.0, 0.1831], ["N", 0.1667, 0.3333, 0.1831], ["N", 0.3333, 0.6667, 0.1831], ["N", 0.3333, 0.1667, 0.1831], ["N", 0.5, 0.5, 0.1831], ["N", 0.6667, 0.8333, 0.1831], ["N", 0.5, 0.0, 0.1831], ["N", 0.6667, 0.3333, 0.1831], ["N", 0.8333, 0.6667, 0.1831], ["N", 0.8333, 0.1667, 0.1831], ["Ga", 0.0, 0.5, 0.2257], ["Ga", 0.1667, 0.8333, 0.2257], ["Ga", 0.0, 0.0, 0.2257], ["Ga", 0.1667, 0.3333, 0.2257], ["Ga", 0.3333, 0.6667, 0.2257], ["Ga", 0.3333, 0.1667, 0.2257], ["Ga", 0.5, 0.5, 0.2257], ["Ga", 0.6667, 0.8333, 0.2257], ["Ga", 0.5, 0.0, 0.2257], ["Ga", 0.6667, 0.3333, 0.2257], ["Ga", 0.8333, 0.6667, 0.2257], ["Ga", 0.8333, 0.1667, 0.2257], ["N", 0.1667, 0.6667, 0.2396], ["N", 0.3333, 1.0, 0.2396], ["N", 0.1667, 0.1667, 0.2396], ["N", 0.3333, 0.5, 0.2396], ["N", 0.5, 0.8333, 0.2396], ["N", 0.5, 0.3333, 0.2396], ["N", 0.6667, 0.6667, 0.2396], ["N", 0.8333, 1.0, 0.2396], ["N", 0.6667, 0.1667, 0.2396], ["N", 0.8333, 0.5, 0.2396], ["N", 0.0, 0.8333, 0.2396], ["N", 1.0, 0.3333, 0.2396], ["H", 0.3333, 1.0, 0.2617], ["H", 0.1667, 0.1667, 0.2617], ["H", 0.3333, 0.5, 0.2617], ["H", 0.5, 0.8333, 0.2617], ["H", 0.6667, 0.6667, 0.2617], ["H", 0.6667, 0.1667, 0.2617], ["H", 0.8333, 0.5, 0.2617], ["H", 0.0, 0.8333, 0.2617], ["H", 1.0, 0.3333, 0.2617], ["O", 0.3405, 0.6537, 0.9627], ["O", 0.9805, 0.9881, 0.8617], ["Ga", 0.8458, 0.2707, 0.7244], ["O", 0.0096, 0.4995, 0.9587], ["O", 0.7675, 0.2064, 0.7911], ["O", 0.7105, 0.6653, 0.8071], ["O", 0.4663, 0.2091, 0.7469], ["O", 0.2332, 0.971, 0.8542], ["Ga", 0.4142, 0.0413, 0.9319], ["O", 0.604, 0.5224, 0.7423], ["O", 0.0427, 0.2228, 0.7953], ["Ga", 0.3706, 0.7779, 0.8971], ["Mg", 0.7003, 0.1119, 0.8278], ["Ga", 0.4024, 0.469, 0.7286], ["O", 0.9256, 0.7968, 0.9097], ["Ga", 0.5024, 0.6838, 0.6729], ["Ga", 0.2474, 0.5917, 0.725], ["O", 0.2267, 0.457, 0.8595], ["Ga", 0.1249, 0.4693, 0.8889], ["O", 0.9292, 0.3188, 0.8437], ["O", 0.5028, 0.0481, 0.8287], ["O", 0.2821, 0.1765, 0.6496], ["O", 0.7287, 0.4029, 0.852], ["Ga", 0.1261, 0.5968, 0.7912], ["O", 0.6178, 0.3786, 0.7963], ["O", 0.9803, 0.9339, 0.6467], ["Ga", 0.8378, 0.8349, 0.9426], ["Ga", 0.7253, 0.0062, 0.6772], ["Ga", 0.0102, 0.09, 0.8966], ["O", 0.7295, 0.0643, 0.866], ["Ga", 0.8523, 0.2326, 0.8807], ["O", 0.0036, 0.9687, 0.9593], ["Ga", 0.2725, 0.3413, 0.673], ["Ga", 0.9034, 0.7325, 0.8039], ["O", 0.2045, 0.8664, 0.6507], ["O", 0.7839, 0.3729, 0.7467], ["O", 0.1641, 0.0929, 0.9103], ["Mg", 0.1106, 0.9076, 0.9314], ["O", 0.3472, 0.1473, 0.9548], ["Ga", 0.1549, 0.9986, 0.6641], ["Ga", 0.7765, 0.3713, 0.7874], ["O", 0.6452, 0.4864, 0.9051], ["O", 0.6643, 0.6591, 0.6916], ["O", 0.0258, 0.929, 0.8037], ["O", 0.4623, 0.2855, 0.8583], ["O", 0.8164, 0.1654, 0.9592], ["O", 0.8058, 0.6327, 0.6504], ["O", 0.1444, 0.1352, 0.7489], ["O", 0.4969, 0.736, 0.8077], ["Ga", 0.0127, 0.0899, 0.7143], ["O", 0.8327, 0.9819, 0.9131], ["O", 0.6765, 0.8335, 0.6492], ["O", 0.6875, 0.8351, 0.9605], ["O", 0.2872, 0.8747, 0.9116], ["O", 0.1745, 0.3847, 0.6452], ["O", 0.796, 0.326, 0.9033], ["O", 0.2085, 0.3374, 0.9583], ["Ga", 0.1545, 0.0054, 0.7743], ["O", 0.4074, 0.0475, 0.6977], ["O", 0.4894, 0.9191, 0.7566], ["O", 0.0858, 0.236, 0.6884], ["O", 0.3891, 0.3323, 0.702], ["Ga", 0.5701, 0.8272, 0.7368], ["Ga", 0.6802, 0.8051, 0.822], ["O", 0.9411, 0.7073, 0.8433], ["O", 0.9347, 0.524, 0.8043], ["O", 0.805, 0.6614, 0.9599], ["O", 0.0219, 0.2705, 0.8965], ["Ga", 0.3463, 0.5145, 0.9416], ["O", 0.5021, 0.1398, 0.8969], ["O", 0.5192, 0.0127, 0.6509], ["O", 0.2905, 0.1181, 0.8], ["O", 0.9723, 0.4095, 0.7009], ["Mg", 0.6058, 0.4637, 0.8344], ["Ga", 0.5778, 0.1774, 0.6761], ["Ga", 0.1372, 0.0466, 0.8365], ["Mg", 0.6711, 0.9861, 0.9432], ["O", 0.2011, 0.4096, 0.7371], ["O", 0.3804, 0.3943, 0.7734], ["Ga", 0.8897, 0.7973, 0.8716], ["Mg", 0.8382, 0.3399, 0.9449], ["O", 0.3476, 0.5418, 0.6938], ["Ga", 0.3477, 0.3654, 0.8674], ["O", 0.1898, 0.2312, 0.844], ["O", 0.4971, 0.4997, 0.9592], ["O", 0.3551, 0.7518, 0.8573], ["O", 0.1666, 0.8236, 0.9613], ["Ga", 0.3623, 0.6082, 0.8355], ["O", 0.2053, 0.4959, 0.8057], ["O", 0.6801, 0.3929, 0.6953], ["O", 0.2191, 0.7688, 0.8067], ["O", 0.1247, 0.0112, 0.7016], ["O", 0.3395, 0.3889, 0.9084], ["O", 0.0644, 0.5821, 0.871], ["O", 0.4273, 0.6435, 0.7451], ["Ga", 0.6223, 0.3686, 0.7336], ["O", 0.6772, 0.3563, 0.9595], ["O", 0.256, 0.5944, 0.9135], ["O", 0.5575, 0.8543, 0.6965], ["Ga", 0.0497, 0.7279, 0.7389], ["Ga", 0.4211, 0.097, 0.858], ["O", 0.7056, 0.1482, 0.6979], ["Ga", 0.4398, 0.2648, 0.7837], ["O", 0.9643, 0.4639, 0.6482], ["Ga", 0.3718, 0.9314, 0.7308], ["O", 0.4865, 0.5061, 0.6492], ["O", 0.8468, 0.9525, 0.6955], ["Ga", 0.8622, 0.1148, 0.7807], ["O", 0.9193, 0.6854, 0.7091], ["Ga", 0.0034, 0.3293, 0.667], ["Ga", 0.8195, 0.8045, 0.669], ["O", 0.9102, 0.7145, 0.7636], ["Ga", 0.6373, 0.3342, 0.8893], ["O", 0.7117, 0.7828, 0.8611], ["Ga", 0.1856, 0.3086, 0.7693], ["O", 0.4621, 0.5143, 0.8416], ["Mg", 0.426, 0.8822, 0.8026], ["O", 0.8937, 0.1445, 0.7408], ["O", 0.7101, 0.8025, 0.7511], ["O", 0.7579, 0.9811, 0.8076], ["Ga", 0.6566, 0.5001, 0.944], ["O", 0.3741, 0.7182, 0.6496], ["Mg", 0.8977, 0.5265, 0.6823], ["Ga", 0.6933, 0.906, 0.8852], ["O", 0.5491, 0.8567, 0.9094], ["Mg", 0.1814, 0.7732, 0.8496], ["Mg", 0.3057, 0.1424, 0.719], ["Ga", 0.7692, 0.6925, 0.7318], ["Ga", 0.6256, 0.4857, 0.6684], ["O", 0.2767, 0.7663, 0.7067], ["Mg", 0.18, 0.668, 0.9468], ["Ga", 0.3566, 0.8588, 0.6701], ["O", 0.2045, 0.9091, 0.7478], ["O", 0.5131, 0.0055, 0.9584], ["Mg", 0.5431, 0.6109, 0.7784], ["O", 0.8479, 0.1568, 0.65], ["Ga", 0.9143, 0.4974, 0.8471], ["Ga", 0.0985, 0.3288, 0.8307], ["O", 0.6025, 0.31, 0.6471], ["O", 0.1188, 0.6113, 0.7506], ["Ga", 0.2678, 0.2381, 0.9349]]}, "structure_after_r2scan": {"lattice_angstrom": [[9.567, 5.524, 0.0], [-9.567, 5.524, 0.0], [0.0, 0.0, 46.037]], "sites_fractional": [["Ga", 0.9939, 0.4964, 0.6099], ["Ga", 0.1693, 0.836, 0.6103], ["Ga", 0.9938, 0.9936, 0.6083], ["Ga", 0.1646, 0.3378, 0.6072], ["Ga", 0.3336, 0.6703, 0.6108], ["Ga", 0.3285, 0.1731, 0.611], ["Ga", 0.496, 0.5024, 0.6085], ["Ga", 0.6646, 0.8346, 0.6086], ["Ga", 0.5022, 0.0042, 0.6102], ["Ga", 0.6587, 0.3301, 0.6088], ["Ga", 0.8307, 0.6617, 0.6097], ["Ga", 0.8341, 0.1664, 0.6101], ["N", 0.1649, 0.6669, 0.5971], ["N", 0.3348, 0.0066, 0.5968], ["N", 0.1595, 0.1655, 0.5955], ["N", 0.3337, 0.5064, 0.5948], ["N", 0.4996, 0.8371, 0.5955], ["N", 0.4933, 0.3349, 0.5951], ["N", 0.6664, 0.6678, 0.5958], ["N", 0.8312, 0.9993, 0.5953], ["N", 0.6678, 0.1679, 0.5961], ["N", 0.827, 0.4962, 0.5954], ["N", 0.9995, 0.8275, 0.5954], ["N", 0.9956, 0.3324, 0.5947], ["Ga", 0.1666, 0.6666, 0.5538], ["Ga", 0.3339, 0.0013, 0.5537], ["Ga", 0.166, 0.1664, 0.5531], ["Ga", 0.3339, 0.5016, 0.5527], ["Ga", 0.4999, 0.8339, 0.5532], ["Ga", 0.4987, 0.3332, 0.5529], ["Ga", 0.667, 0.6668, 0.5531], ["Ga", 0.8332, 0.0003, 0.5529], ["Ga", 0.667, 0.1666, 0.5533], ["Ga", 0.8326, 0.4995, 0.5532], ["Ga", 0.0001, 0.8318, 0.553], ["Ga", 0.9989, 0.3329, 0.5528], ["N", 0.0, 0.5, 0.5391], ["N", 0.1667, 0.8333, 0.5391], ["N", 0.0, 0.0, 0.5391], ["N", 0.1667, 0.3333, 0.5391], ["N", 0.3333, 0.6667, 0.5391], ["N", 0.3333, 0.1667, 0.5391], ["N", 0.5, 0.5, 0.5391], ["N", 0.6667, 0.8333, 0.5391], ["N", 0.5, 0.0, 0.5391], ["N", 0.6667, 0.3333, 0.5391], ["N", 0.8333, 0.6667, 0.5391], ["N", 0.8333, 0.1667, 0.5391], ["Ga", 0.0, 0.5, 0.4966], ["Ga", 0.1667, 0.8333, 0.4966], ["Ga", 0.0, 0.0, 0.4966], ["Ga", 0.1667, 0.3333, 0.4966], ["Ga", 0.3333, 0.6667, 0.4966], ["Ga", 0.3333, 0.1667, 0.4966], ["Ga", 0.5, 0.5, 0.4966], ["Ga", 0.6667, 0.8333, 0.4966], ["Ga", 0.5, 0.0, 0.4966], ["Ga", 0.6667, 0.3333, 0.4966], ["Ga", 0.8333, 0.6667, 0.4966], ["Ga", 0.8333, 0.1667, 0.4966], ["N", 0.1667, 0.6667, 0.4827], ["N", 0.3333, 1.0, 0.4827], ["N", 0.1667, 0.1667, 0.4827], ["N", 0.3333, 0.5, 0.4827], ["N", 0.5, 0.8333, 0.4827], ["N", 0.5, 0.3333, 0.4827], ["N", 0.6667, 0.6667, 0.4827], ["N", 0.8333, 1.0, 0.4827], ["N", 0.6667, 0.1667, 0.4827], ["N", 0.8333, 0.5, 0.4827], ["N", 0.0, 0.8333, 0.4827], ["N", 1.0, 0.3333, 0.4827], ["Ga", 0.1667, 0.6667, 0.4402], ["Ga", 0.3333, 1.0, 0.4402], ["Ga", 0.1667, 0.1667, 0.4402], ["Ga", 0.3333, 0.5, 0.4402], ["Ga", 0.5, 0.8333, 0.4402], ["Ga", 0.5, 0.3333, 0.4402], ["Ga", 0.6667, 0.6667, 0.4402], ["Ga", 0.8333, 1.0, 0.4402], ["Ga", 0.6667, 0.1667, 0.4402], ["Ga", 0.8333, 0.5, 0.4402], ["Ga", 0.0, 0.8333, 0.4402], ["Ga", 1.0, 0.3333, 0.4402], ["N", 0.0, 0.5, 0.4263], ["N", 0.1667, 0.8333, 0.4263], ["N", 0.0, 0.0, 0.4263], ["N", 0.1667, 0.3333, 0.4263], ["N", 0.3333, 0.6667, 0.4263], ["N", 0.3333, 0.1667, 0.4263], ["N", 0.5, 0.5, 0.4263], ["N", 0.6667, 0.8333, 0.4263], ["N", 0.5, 0.0, 0.4263], ["N", 0.6667, 0.3333, 0.4263], ["N", 0.8333, 0.6667, 0.4263], ["N", 0.8333, 0.1667, 0.4263], ["Ga", 0.0, 0.5, 0.3838], ["Ga", 0.1667, 0.8333, 0.3838], ["Ga", 0.0, 0.0, 0.3838], ["Ga", 0.1667, 0.3333, 0.3838], ["Ga", 0.3333, 0.6667, 0.3838], ["Ga", 0.3333, 0.1667, 0.3838], ["Ga", 0.5, 0.5, 0.3838], ["Ga", 0.6667, 0.8333, 0.3838], ["Ga", 0.5, 0.0, 0.3838], ["Ga", 0.6667, 0.3333, 0.3838], ["Ga", 0.8333, 0.6667, 0.3838], ["Ga", 0.8333, 0.1667, 0.3838], ["N", 0.1667, 0.6667, 0.3699], ["N", 0.3333, 1.0, 0.3699], ["N", 0.1667, 0.1667, 0.3699], ["N", 0.3333, 0.5, 0.3699], ["N", 0.5, 0.8333, 0.3699], ["N", 0.5, 0.3333, 0.3699], ["N", 0.6667, 0.6667, 0.3699], ["N", 0.8333, 1.0, 0.3699], ["N", 0.6667, 0.1667, 0.3699], ["N", 0.8333, 0.5, 0.3699], ["N", 0.0, 0.8333, 0.3699], ["N", 1.0, 0.3333, 0.3699], ["H", 0.3333, 1.0, 0.3477], ["H", 0.1667, 0.1667, 0.3477], ["H", 0.3333, 0.5, 0.3477], ["H", 0.5, 0.8333, 0.3477], ["H", 0.6667, 0.6667, 0.3477], ["H", 0.6667, 0.1667, 0.3477], ["H", 0.8333, 0.5, 0.3477], ["H", 0.0, 0.8333, 0.3477], ["H", 1.0, 0.3333, 0.3477], ["Ga", 0.0048, 0.5005, 0.9995], ["Ga", 0.1657, 0.8317, 0.0009], ["Ga", 0.0012, 0.9956, 0.9994], ["Ga", 0.1708, 0.3316, 0.9995], ["Ga", 0.3394, 0.6669, 0.0028], ["Ga", 0.3379, 0.1626, 0.9984], ["Ga", 0.5003, 0.5007, 0.001], ["Ga", 0.6709, 0.8314, 0.0009], ["Ga", 0.5024, 0.0014, 0.9996], ["Ga", 0.6689, 0.3345, 0.0003], ["Ga", 0.834, 0.6651, 0.0008], ["Ga", 0.8349, 0.1658, 0.9991], ["N", 0.1702, 0.6663, 0.0146], ["N", 0.3357, 0.9995, 0.0137], ["N", 0.1708, 0.1636, 0.0123], ["N", 0.3343, 0.4966, 0.015], ["N", 0.506, 0.837, 0.0141], ["N", 0.4995, 0.3317, 0.0132], ["N", 0.6667, 0.6642, 0.015], ["N", 0.8378, 0.0011, 0.0139], ["N", 0.6678, 0.1679, 0.014], ["N", 0.837, 0.5002, 0.0141], ["N", 0.999, 0.8303, 0.0148], ["N", 0.0044, 0.3318, 0.0132], ["Ga", 0.1663, 0.6663, 0.0565], ["Ga", 0.334, 0.0002, 0.0561], ["Ga", 0.1673, 0.1661, 0.0556], ["Ga", 0.3332, 0.499, 0.0569], ["Ga", 0.5014, 0.8347, 0.0564], ["Ga", 0.4997, 0.3326, 0.056], ["Ga", 0.6668, 0.6665, 0.0568], ["Ga", 0.8343, 0.0007, 0.0561], ["Ga", 0.667, 0.1668, 0.0561], ["Ga", 0.8341, 0.5002, 0.0562], ["Ga", 0.9995, 0.8328, 0.0566], ["Ga", 0.0005, 0.333, 0.0557], ["N", 0.0, 0.5, 0.0703], ["N", 0.1667, 0.8333, 0.0703], ["N", 0.0, 0.0, 0.0703], ["N", 0.1667, 0.3333, 0.0703], ["N", 0.3333, 0.6667, 0.0703], ["N", 0.3333, 0.1667, 0.0703], ["N", 0.5, 0.5, 0.0703], ["N", 0.6667, 0.8333, 0.0703], ["N", 0.5, 0.0, 0.0703], ["N", 0.6667, 0.3333, 0.0703], ["N", 0.8333, 0.6667, 0.0703], ["N", 0.8333, 0.1667, 0.0703], ["Ga", 0.0, 0.5, 0.1128], ["Ga", 0.1667, 0.8333, 0.1128], ["Ga", 0.0, 0.0, 0.1128], ["Ga", 0.1667, 0.3333, 0.1128], ["Ga", 0.3333, 0.6667, 0.1128], ["Ga", 0.3333, 0.1667, 0.1128], ["Ga", 0.5, 0.5, 0.1128], ["Ga", 0.6667, 0.8333, 0.1128], ["Ga", 0.5, 0.0, 0.1128], ["Ga", 0.6667, 0.3333, 0.1128], ["Ga", 0.8333, 0.6667, 0.1128], ["Ga", 0.8333, 0.1667, 0.1128], ["N", 0.1667, 0.6667, 0.1267], ["N", 0.3333, 1.0, 0.1267], ["N", 0.1667, 0.1667, 0.1267], ["N", 0.3333, 0.5, 0.1267], ["N", 0.5, 0.8333, 0.1267], ["N", 0.5, 0.3333, 0.1267], ["N", 0.6667, 0.6667, 0.1267], ["N", 0.8333, 1.0, 0.1267], ["N", 0.6667, 0.1667, 0.1267], ["N", 0.8333, 0.5, 0.1267], ["N", 0.0, 0.8333, 0.1267], ["N", 1.0, 0.3333, 0.1267], ["Ga", 0.1667, 0.6667, 0.1692], ["Ga", 0.3333, 1.0, 0.1692], ["Ga", 0.1667, 0.1667, 0.1692], ["Ga", 0.3333, 0.5, 0.1692], ["Ga", 0.5, 0.8333, 0.1692], ["Ga", 0.5, 0.3333, 0.1692], ["Ga", 0.6667, 0.6667, 0.1692], ["Ga", 0.8333, 1.0, 0.1692], ["Ga", 0.6667, 0.1667, 0.1692], ["Ga", 0.8333, 0.5, 0.1692], ["Ga", 0.0, 0.8333, 0.1692], ["Ga", 1.0, 0.3333, 0.1692], ["N", 0.0, 0.5, 0.1831], ["N", 0.1667, 0.8333, 0.1831], ["N", 0.0, 0.0, 0.1831], ["N", 0.1667, 0.3333, 0.1831], ["N", 0.3333, 0.6667, 0.1831], ["N", 0.3333, 0.1667, 0.1831], ["N", 0.5, 0.5, 0.1831], ["N", 0.6667, 0.8333, 0.1831], ["N", 0.5, 0.0, 0.1831], ["N", 0.6667, 0.3333, 0.1831], ["N", 0.8333, 0.6667, 0.1831], ["N", 0.8333, 0.1667, 0.1831], ["Ga", 0.0, 0.5, 0.2257], ["Ga", 0.1667, 0.8333, 0.2257], ["Ga", 0.0, 0.0, 0.2257], ["Ga", 0.1667, 0.3333, 0.2257], ["Ga", 0.3333, 0.6667, 0.2257], ["Ga", 0.3333, 0.1667, 0.2257], ["Ga", 0.5, 0.5, 0.2257], ["Ga", 0.6667, 0.8333, 0.2257], ["Ga", 0.5, 0.0, 0.2257], ["Ga", 0.6667, 0.3333, 0.2257], ["Ga", 0.8333, 0.6667, 0.2257], ["Ga", 0.8333, 0.1667, 0.2257], ["N", 0.1667, 0.6667, 0.2396], ["N", 0.3333, 1.0, 0.2396], ["N", 0.1667, 0.1667, 0.2396], ["N", 0.3333, 0.5, 0.2396], ["N", 0.5, 0.8333, 0.2396], ["N", 0.5, 0.3333, 0.2396], ["N", 0.6667, 0.6667, 0.2396], ["N", 0.8333, 1.0, 0.2396], ["N", 0.6667, 0.1667, 0.2396], ["N", 0.8333, 0.5, 0.2396], ["N", 0.0, 0.8333, 0.2396], ["N", 1.0, 0.3333, 0.2396], ["H", 0.3333, 1.0, 0.2617], ["H", 0.1667, 0.1667, 0.2617], ["H", 0.3333, 0.5, 0.2617], ["H", 0.5, 0.8333, 0.2617], ["H", 0.6667, 0.6667, 0.2617], ["H", 0.6667, 0.1667, 0.2617], ["H", 0.8333, 0.5, 0.2617], ["H", 0.0, 0.8333, 0.2617], ["H", 1.0, 0.3333, 0.2617], ["O", 0.3404, 0.6542, 0.9634], ["O", 0.9821, 0.9916, 0.8624], ["Ga", 0.8435, 0.2727, 0.7246], ["O", 0.0113, 0.5011, 0.9597], ["O", 0.7692, 0.2122, 0.7918], ["O", 0.7105, 0.6689, 0.8077], ["O", 0.4644, 0.2116, 0.7473], ["O", 0.2334, 0.9751, 0.8553], ["Ga", 0.4156, 0.0446, 0.9323], ["O", 0.6032, 0.525, 0.7429], ["O", 0.0419, 0.2268, 0.7959], ["Ga", 0.3713, 0.7809, 0.8974], ["Mg", 0.701, 0.1163, 0.8284], ["Ga", 0.4013, 0.4725, 0.7293], ["O", 0.9246, 0.7986, 0.9101], ["Ga", 0.501, 0.6855, 0.673], ["Ga", 0.2466, 0.5948, 0.7253], ["O", 0.2272, 0.4611, 0.86], ["Ga", 0.1255, 0.4731, 0.8893], ["O", 0.9311, 0.3245, 0.8445], ["O", 0.5034, 0.0503, 0.8296], ["O", 0.2821, 0.1788, 0.6503], ["O", 0.7305, 0.4083, 0.8527], ["Ga", 0.126, 0.6011, 0.7914], ["O", 0.617, 0.3811, 0.7971], ["O", 0.9787, 0.9376, 0.6473], ["Ga", 0.8372, 0.8375, 0.943], ["Ga", 0.723, 0.0072, 0.6774], ["Ga", 0.0106, 0.0941, 0.8972], ["O", 0.7295, 0.0694, 0.8668], ["Ga", 0.8535, 0.2375, 0.8812], ["O", 0.003, 0.9694, 0.9599], ["Ga", 0.272, 0.3443, 0.6734], ["Ga", 0.9029, 0.7356, 0.8041], ["O", 0.2025, 0.8682, 0.6513], ["O", 0.7817, 0.3748, 0.747], ["O", 0.1623, 0.0944, 0.9114], ["Mg", 0.1095, 0.9082, 0.932], ["O", 0.3475, 0.1488, 0.9554], ["Ga", 0.1533, 0.0009, 0.6644], ["Ga", 0.7765, 0.3761, 0.7877], ["O", 0.6462, 0.4904, 0.9057], ["O", 0.6626, 0.6612, 0.6919], ["O", 0.0268, 0.9317, 0.8044], ["O", 0.4627, 0.2894, 0.8588], ["O", 0.8157, 0.1682, 0.96], ["O", 0.8051, 0.6353, 0.6508], ["O", 0.1425, 0.1376, 0.7495], ["O", 0.4976, 0.7404, 0.8083], ["Ga", 0.0116, 0.093, 0.7147], ["O", 0.833, 0.9861, 0.9136], ["O", 0.6747, 0.8351, 0.6495], ["O", 0.6884, 0.8392, 0.9611], ["O", 0.2883, 0.8776, 0.9122], ["O", 0.1736, 0.3864, 0.6456], ["O", 0.7966, 0.33, 0.9039], ["O", 0.2118, 0.3399, 0.9591], ["Ga", 0.1541, 0.0084, 0.7748], ["O", 0.4071, 0.0508, 0.6981], ["O", 0.4889, 0.9213, 0.7569], ["O", 0.086, 0.2409, 0.6893], ["O", 0.3865, 0.3349, 0.7029], ["Ga", 0.5695, 0.8296, 0.737], ["Ga", 0.6808, 0.8092, 0.8224], ["O", 0.9412, 0.7111, 0.8437], ["O", 0.9351, 0.5287, 0.8046], ["O", 0.805, 0.6649, 0.9606], ["O", 0.0222, 0.2748, 0.8974], ["Ga", 0.3477, 0.5169, 0.9419], ["O", 0.5036, 0.144, 0.8974], ["O", 0.5187, 0.0142, 0.6513], ["O", 0.2896, 0.1222, 0.8004], ["O", 0.9708, 0.4113, 0.7013], ["Mg", 0.6063, 0.4679, 0.835], ["Ga", 0.577, 0.1795, 0.6763], ["Ga", 0.138, 0.0503, 0.837], ["Mg", 0.6714, 0.9896, 0.9436], ["O", 0.2006, 0.4138, 0.7379], ["O", 0.379, 0.3973, 0.7741], ["Ga", 0.8892, 0.8003, 0.872], ["Mg", 0.8397, 0.3432, 0.9454], ["O", 0.3471, 0.545, 0.6944], ["Ga", 0.3479, 0.369, 0.8678], ["O", 0.189, 0.2341, 0.8447], ["O", 0.4983, 0.5024, 0.9598], ["O", 0.3554, 0.7546, 0.8577], ["O", 0.1659, 0.8242, 0.9619], ["Ga", 0.3625, 0.6116, 0.8359], ["O", 0.2046, 0.5002, 0.8062], ["O", 0.6789, 0.3957, 0.6957], ["O", 0.2192, 0.7719, 0.8074], ["O", 0.123, 0.0136, 0.702], ["O", 0.3406, 0.3913, 0.9088], ["O", 0.0643, 0.5862, 0.8717], ["O", 0.4258, 0.6472, 0.7459], ["Ga", 0.6202, 0.3707, 0.7338], ["O", 0.6792, 0.3602, 0.9603], ["O", 0.2569, 0.5974, 0.914], ["O", 0.5556, 0.8554, 0.6968], ["Ga", 0.049, 0.7316, 0.7389], ["Ga", 0.4218, 0.1012, 0.8586], ["O", 0.7033, 0.149, 0.6983], ["Ga", 0.4393, 0.2682, 0.7841], ["O", 0.9641, 0.4664, 0.6486], ["Ga", 0.3719, 0.9348, 0.7312], ["O", 0.4853, 0.508, 0.6496], ["O", 0.8451, 0.955, 0.6959], ["Ga", 0.8617, 0.1189, 0.7812], ["O", 0.917, 0.687, 0.7094], ["Ga", 0.0025, 0.3316, 0.6673], ["Ga", 0.8177, 0.807, 0.6693], ["O", 0.9101, 0.7186, 0.7638], ["Ga", 0.6383, 0.3387, 0.8897], ["O", 0.7115, 0.787, 0.8616], ["Ga", 0.1843, 0.3114, 0.7697], ["O", 0.4634, 0.5192, 0.8424], ["Mg", 0.4261, 0.8858, 0.803], ["O", 0.8932, 0.1485, 0.7412], ["O", 0.7088, 0.8046, 0.7516], ["O", 0.7587, 0.9855, 0.8082], ["Ga", 0.6579, 0.5032, 0.9445], ["O", 0.3713, 0.7188, 0.6501], ["Mg", 0.8965, 0.5286, 0.6824], ["Ga", 0.6935, 0.9105, 0.8856], ["O", 0.5491, 0.8586, 0.9099], ["Mg", 0.1823, 0.7776, 0.8502], ["Mg", 0.3038, 0.1446, 0.7194], ["Ga", 0.7675, 0.6949, 0.732], ["Ga", 0.6251, 0.4882, 0.6686], ["O", 0.2769, 0.7698, 0.7072], ["Mg", 0.1805, 0.6693, 0.9475], ["Ga", 0.3551, 0.8609, 0.6704], ["O", 0.2048, 0.912, 0.7484], ["O", 0.513, 0.0078, 0.959], ["Mg", 0.5425, 0.6145, 0.7789], ["O", 0.8468, 0.1585, 0.6506], ["Ga", 0.9155, 0.5026, 0.8474], ["Ga", 0.099, 0.333, 0.8312], ["O", 0.6032, 0.3126, 0.6475], ["O", 0.1186, 0.6158, 0.7509], ["Ga", 0.2696, 0.2408, 0.9353]]}, "definitions": "The barrier for holes is the channel's valence edge less the insulator's, and that for electrons is the insulator's conduction edge less the channel's. By our own rule, the glass's valence edge passes over one filled level for every 20 anions, which in oxides usually puts it 0.2 to 0.7 eV under the highest, and with nitrogen can put it further. Its conduction edge passes over up to as many empty levels that are spread over fewer than ten atoms.", "run_times": ["r²SCAN and HSE06 on the channel's crystal (4 atoms): 11 s on 16 vCPUs (Intel Xeon).", "melt, quench and vibrations of the glass with PET-MAD, 6 runs (120 atoms): 1,311 to 3,586 s each on 4 vCPUs (AMD EPYC, Intel Xeon).", "r²SCAN relaxation of the glass in the DFT code, 6 runs (120 atoms): 123 to 498 s each on 16 vCPUs (AMD EPYC, Intel Xeon).", "levels of the glass in the DFT code, once with HSE06 and twice with dielectric-dependent PBE0, 6 runs (120 atoms): 364 to 600 s each on 16 vCPUs (AMD EPYC).", "melt and quench of the insulator on the channel with PET-MAD, 10 runs (309 atoms): 1,534 to 2,349 s each on 16 vCPUs (AMD EPYC).", "r²SCAN relaxation of the stack in the DFT code, 10 runs (399 atoms): 363 to 916 s each on 16 vCPUs (Intel Xeon)."]}